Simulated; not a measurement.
{"formula": "NbSiSb", "space_group": "P4/nmm", "property": "Seebeck coefficient against doping and temperature", "of": {"carriers": "holes"}, "method": {"name": "Boltzmann equation at a constant relaxation time, on r²SCAN's bands with spin–orbit coupling", "program": "The DFT code and BoltzTraP2 26.3.1", "known_error": "In our tests on six undoped semimetals at 300 K, it had the wrong sign in four, and missed the measured coefficients by 9 to 177 μV/K. In later tests with the DFT code on ScAs and WSi₂, whose bands overlap by over 1 eV, it had the right signs, and missed their small coefficients by up to 7 μV/K. Our only test on a doped crystal whose bands overlap by over 0.1 eV in r²SCAN was Cu₃SbSe₄, which is really a semiconductor, and there it missed measured coefficients by up to 340 μV/K. Our checks add no k-points between the lines that a note describes, so a value can occasionally be off by several times what they show, above all where many bands cross near an edge, as in a supercell."}, "notes": ["Each mass is that of one parabolic band with as many holes and the same conductivity or Seebeck coefficient. Those are of the holes alone, and count the undoped crystal's own among them.", "The values without an axis are for grains of all orientations side by side.", "While one sign of carrier conducts, the coefficient depends on how the relaxation time changes with energy, and not on its length. The second set of values has scattering in proportion to the density of states, which in doped crystals missed measurements by more, nearly always falling short, and sometimes had the wrong sign. Among undoped semimetals it had the measured sign in CoSi, NbP, NbAs, TaAs and ScAs, but on r²SCAN's bands not in Fe₂VAl.", "Doping only moves the Fermi level in the static crystal's bands, which is crude at 10²¹ per cm³. Phonon drag and polarons are left out, and whether the crystal can be so doped or so heated isn't calculated."], "caution": "Some of these results are doubtful; see the notes after them.", "values": {"net_doping_per_cm3": [1e+18, 1e+19, 1e+20, 1e+21], "seebeck_coefficient_microvolt_per_K": {"300 K": [-7, -7, -7, 3], "600 K": [-9, -9, -8, 3], "900 K": [-8, -8, -7, 4]}, "seebeck_coefficient_with_scattering_by_density_of_states_microvolt_per_K": {"300 K": [-13, -13, -13, -9], "600 K": [-16, -16, -17, -16], "900 K": [-14, -14, -15, -17]}, "seebeck_coefficient_by_axis_microvolt_per_K": {"a": {"300 K": [-8, -8, -7, 6], "600 K": [-8, -8, -7, 7], "900 K": [-6, -6, -5, 10]}, "c": {"300 K": [-5, -5, -5, -3], "600 K": [-10, -10, -9, -7], "900 K": [-13, -13, -13, -11]}}, "conductivity_over_relaxation_time_1e18_per_ohm_m_s": {"300 K": [100, 99, 98, 96], "600 K": [100, 100, 100, 99], "900 K": [100, 100, 100, 100]}, "conductivity_over_relaxation_time_by_axis_1e18_per_ohm_m_s": {"a": {"300 K": [100, 100, 100, 99], "600 K": [100, 100, 100, 100], "900 K": [110, 110, 110, 110]}, "c": {"300 K": [95, 95, 94, 90], "600 K": [96, 96, 96, 91], "900 K": [97, 97, 97, 92]}}, "undoped_seebeck_coefficient_microvolt_per_K": {"300 K": -7, "600 K": -9, "900 K": -8}, "undoped_seebeck_coefficient_with_scattering_by_density_of_states_microvolt_per_K": {"300 K": -13, "600 K": -16, "900 K": -14}, "undoped_seebeck_coefficient_by_axis_microvolt_per_K": {"a": {"300 K": -8, "600 K": -8, "900 K": -6}, "c": {"300 K": -5, "600 K": -10, "900 K": -13}}, "undoped_conductivity_over_relaxation_time_1e18_per_ohm_m_s": {"300 K": 100, "600 K": 100, "900 K": 100}, "undoped_conductivity_over_relaxation_time_by_axis_1e18_per_ohm_m_s": {"a": {"300 K": 100, "600 K": 100, "900 K": 110}, "c": {"300 K": 95, "600 K": 96, "900 K": 97}}, "undoped_carriers_of_each_sign_per_cm3": {"300 K": 7.5e+20, "600 K": 8.1e+20, "900 K": 9e+20}, "fermi_level_below_the_valence_band_top_eV": {"300 K": [0.49, 0.49, 0.5, 0.6], "600 K": [0.49, 0.49, 0.5, 0.6], "900 K": [0.49, 0.49, 0.5, 0.59]}, "conductivity_mass_in_electron_masses": {"300 K": [0.58, 0.58, 0.59, 0.65], "600 K": [0.6, 0.6, 0.61, 0.68], "900 K": [0.63, 0.64, 0.64, 0.71]}, "seebeck_mass_in_electron_masses": {"300 K": [0.84, 0.85, 0.89, 1.2], "600 K": [0.89, 0.89, 0.92, 1.1], "900 K": [0.94, 0.94, 0.95, 1.1]}, "highest_power_factor_over_relaxation_time_1e10_W_per_m_K2_s": {"300 K": 0.094, "600 K": 0.083, "900 K": 0.13}, "doping_at_that_power_factor_per_cm3": {"300 K": 1e+21, "600 K": 1e+21, "900 K": 1e+21}, "seebeck_coefficient_at_that_power_factor_microvolt_per_K": {"300 K": 3, "600 K": 3, "900 K": 4}, "overlap_of_these_bands_eV": 0.98}, "structure": {"origin_choice": 2, "cell": {"a": 3.655, "c": 8.213}, "sites": [["Nb", "2c", 0.25, 0.25, 0.2391], ["Si", "2a", 0.75, 0.25, 0], ["Sb", "2c", 0.25, 0.25, 0.6165]], "relaxed_in": "r²SCAN", "starting_structure": "a calculated one from the Materials Cloud three-dimensional crystals database, as copied in the data set Massive Atomic Diversity"}, "ground_state": {"method": "r²SCAN", "program": "dft", "energy_above_hull_meV_per_atom": 0, "magnetic_order": "none"}, "notes_on_the_results": {"notes": ["The undoped crystal's own electrons and holes change the coefficient by 10 μV/K or more up to 10²¹ per cm³ at 300 K, up to 10²¹ at 600 K and up to 10²¹ at 900 K, and the second set's often at heavier doping and lower temperature too. Those values, of which some even have their sign reversed, hang on the overlap, and on giving electrons and holes the same relaxation time. HSE06 gives these bands no gap.", "The bands have an overlap of 0.98 eV, against an overlap of 0.92 eV without spin–orbit coupling. A narrow gap or an overlap can change much with the method, and these results with it.", "Within 0.3 eV of their top, the valence bands have maxima at Z (one valley). Valleys with a barrier of under 15 meV between them count as one. Where two bands cross, the interpolation can make the crossing look like a valley.", "The sums count the calculated bands' states within 1.2 eV of the band edges, with BoltzTraP2's limit on the Fermi function's argument (fd._FD_XMAX) set to 60. For the second set, our script finds the mean squared velocity at each energy in bins of 0.005 meV, on up to eight randomly shifted k-meshes.", "BoltzTraP2 interpolated the bands from 1,779 k-points that symmetry leaves distinct, and misses further points in and around the overlap by about 1 meV. The crystal's lattice planes lie up to 8.2 Å apart, so each k-point near a band edge was put on a line of 12 across the zone, at right angles to those planes. As a check, the sums were repeated with lines of half as many, and with a Fourier series that is smoother from one line to the next, and on a coarser mesh of the interpolated bands, each time with other random shifts. That changes the given tables of Seebeck coefficients and conductivities by 1% or less, with a coefficient's size taken as at least 86 μV/K and at most 500.", "If the real crystal has a gap, even HSE06 may leave it too narrow or closed, since the structure was relaxed without one, which can move the bonds that set it.", "The undoped values hang on the overlap, and the coefficient above all on the assumption that electrons and holes have the same relaxation time.", "The highest power factor is sought among the dopings of 10¹⁷ to 10²¹ per cm³ that give the coefficient the carriers' own sign, and leave the Fermi level within 0.5 eV of the overlap. At 300, 600 and 900 K it is still rising at one of those limits. At 300, 600 and 900 K its coefficient is under 100 μV/K in size, so the carriers' own conduction of heat would leave a poor thermoelectric."]}, "run_times": {"this_property": ["r²SCAN+SOC single point with band energies, 4 runs (6 atoms, 486 k-points): from 12 s (bands at 50 k-points) to 23 s (bands at 262 k-points) on 16 vCPUs (AMD EPYC), summing to 75 s.", "r²SCAN+SOC single point with band energies, 5 runs (6 atoms, 486 k-points): from 63 s (bands at 217 k-points) to 3.9 min (bands at 218 k-points) on 4 vCPUs (Intel Xeon), summing to 13 min.", "BoltzTraP2, band interpolation and Boltzmann transport, 4 runs (6 atoms, 10 bands): from 35 s to 1.8 min (both of those: 1,779 irreducible k-points) on 4 vCPUs, summing to 5.2 min.", "BoltzTraP2, band interpolation and search for valleys (6 atoms, 10 bands, 698 irreducible k-points): 22 s on 4 vCPUs (AMD EPYC).", "Together these used 93 vCPU-minutes."]}}